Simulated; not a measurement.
{"formula": "Pd3Zn", "space_group": "Pmmn", "property": "relaxed structure and formation energy", "method": {"name": "r²SCAN", "program": "dft", "known_error": "On alloys and other crystals with few anions or none in our tests, it missed measured formation enthalpies by 0.05 eV per atom and volumes by 1.5% on average. Its competing phases and elements may have used any of our builds. Put on one zero, their energies agreed within 0.13 meV per atom in nine of ten, but about one magnetic run in fifty ended in another state."}, "notes": ["A learned potential took the relaxation's first steps, and DFT finished it. No distortion of lower symmetry was looked for, except any that an order of spins or orbitals brings, so the crystal may be unstable against one.", "The hull is built from a list of measured and predicted phases of these elements, in the same method. Most of those were relaxed by a learned potential and then loosely by DFT, which in a few left the potential's cell as it was.", "In our tests the cohesive energies of 22 transition metals missed by 0.4 eV per atom on average, and a compound carries its elements' errors in proportion.", "The states at the Fermi level are averaged over about 0.1 eV.", "A label such as Pd1 counts that element's sites, in the structure's order.", "The formation energy is relative to fcc Pd (ferromagnetic in r²SCAN, unlike the real metal; the moments lower that metal by about 10 meV per Pd atom) and hcp Zn."], "values": {"formation_energy_eV_per_atom": -0.331, "energy_above_hull_meV_per_atom": 31, "cohesive_energy_eV_per_atom": 3.77, "band_gap_eV": 0.0, "states_at_fermi_level_per_eV_per_atom": 0.71, "unenhanced_sommerfeld_coefficient_mJ_per_K2_per_mol_of_atoms": 1.66, "density_g_per_cm3": 10.96, "volume_Å3_per_atom": 14.56, "magnetic_order": "none", "dimensions_of_bonding": 3, "is_polar": false, "nearest_neighbours_Å": {"Pd–Pd": 2.71, "Pd–Zn": 2.72}, "neighbours": {"Pd1": "8 Pd (2 at 2.71, 4 at 2.74 and 2 at 2.76 Å) and 4 Zn (2 at 2.74 and 2 at 2.76 Å) [anticuboctahedron]", "Pd2": "8 Pd at 2.71 to 2.78 Å and 4 Zn (2 at 2.72 and 2 at 2.75 Å) [anticuboctahedron]", "Zn": "12 Pd at 2.72 to 2.76 Å [anticuboctahedron]"}, "shortest_distances_of_other_pairs_Å": {"Zn–Zn": 3.9}, "lowest_mixture_of_other_formulas": [{"formula": "Pd2Zn", "space_group": "Pnma", "share_of_atoms": 0.625, "formation_energy_eV_per_atom": -0.48, "structure_is_from": "the Materials Project"}, {"formula": "Pd8Zn", "space_group": "I4/mmm", "share_of_atoms": 0.375, "formation_energy_eV_per_atom": -0.166, "structure_is_from": "OQMD"}], "energy_above_that_mixture_meV_per_atom": 31}, "structure": {"origin_choice": 2, "cell": {"a": 4.493, "b": 5.516, "c": 4.702}, "sites": [["Pd", "2a", 0.25, 0.25, 0.1643], ["Pd", "4e", 0.25, 0.5024, 0.6704], ["Zn", "2b", 0.25, 0.75, 0.1696]], "relaxed_in": "r²SCAN", "before_relaxation": {"source": "a calculated one from the Open Quantum Materials Database", "space_group": "Pmmn", "origin_choice": 2, "cell": {"a": 4.546, "b": 5.594, "c": 4.748}, "sites": [["Pd", "2a", 0.25, 0.25, 0.1668], ["Pd", "4e", 0.25, 0.5025, 0.6717], ["Zn", "2b", 0.25, 0.75, 0.171]]}}, "notes_on_the_results": {"notes": ["Another structure of this formula, one from the Materials Project in space group I4/mmm, lies 7 meV per atom below the crystal. That structure has a formation energy of −0.338 eV per atom and 14.5 Å³ per atom, and is listed with 4 atoms in its primitive cell. On its own mesh of k-points, that structure's gap is zero in r²SCAN.", "No lower state came from starting with parallel or opposed spins."]}, "run_times": {"relaxation_and_ground_state": ["The learned potential PET-MAD, first guess at the structure, which DFT may not use (8 atoms): 10 s on 4 vCPUs (AMD EPYC).", "r²SCAN single point, 12 runs: from 11 s (8 atoms, 256 k-points, light settings) to 41 s (16 atoms, 128 k-points, spin-polarised, light settings) on 4 vCPUs (Intel Xeon), summing to 5.4 min.", "r²SCAN relaxation, 2 runs (8 atoms): 8 s (336 k-points, 5 steps) and 10 s (784 k-points, 6 steps) on 16 vCPUs.", "r²SCAN single point with band energies (8 atoms, 360 k-points, bands at 320 k-points): 10 s on 16 vCPUs (Intel Xeon).", "Together these used 30 vCPU-minutes."]}}